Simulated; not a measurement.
{"formula": "BiMgMnO6", "space_group": "P-1", "property": "a calculation that gave no result", "of": {"calculation": "the phonons' Boltzmann equation", "settings": {"functional": "r2SCAN", "temperature": 300, "grain": 100}}, "method": {"name": "the phonons' Boltzmann equation, for the crystal as relaxed in r²SCAN", "program": "dft"}, "notes": ["The remaining notes are on the crystal's structure and ground state.", "r²SCAN can choose the wrong magnetic order, or give one to a crystal that really has none."], "caution": "The crystal's structure or ground state is in some doubt; see the notes after the results.", "structure": {"cell": {"a": 5.194, "b": 9.063, "c": 9.821, "alpha": 65.13, "beta": 75.72, "gamma": 89.09}, "sites": [["Bi", "2i", 0.1127, 0.4565, 0.7543], ["Bi", "2i", 0.3759, 0.0381, 0.2532], ["Mg", "1a", 0, 0, 0], ["Mg", "1e", 0.5, 0.5, 0], ["Mg", "2i", 0.251, 0.2502, 0.5015], ["Mn", "2i", 0.1382, 0.789, 0.7493], ["Mn", "2i", 0.3726, 0.7112, 0.2508], ["O", "2i", 0.0139, 0.6978, 0.6369], ["O", "2i", 0.0151, 0.6535, 0.37], ["O", "2i", 0.0363, 0.9998, 0.6207], ["O", "2i", 0.2143, 0.8918, 0.8646], ["O", "2i", 0.2275, 0.5831, 0.8687], ["O", "2i", 0.23, 0.2674, 0.1237], ["O", "2i", 0.267, 0.235, 0.8789], ["O", "2i", 0.2785, 0.9163, 0.1303], ["O", "2i", 0.2907, 0.6129, 0.1307], ["O", "2i", 0.4685, 0.8004, 0.3724], ["O", "2i", 0.4735, 0.5026, 0.3807], ["O", "2i", 0.4894, 0.8458, 0.6296]], "relaxed_in": "r²SCAN", "starting_structure": "a calculated one from the Alexandria database"}, "ground_state": {"method": "r²SCAN", "program": "dft", "energy_above_hull_meV_per_atom": 193, "magnetic_order": "ferrimagnetic"}, "notes_on_the_results": {"notes": ["The conductivity isn't settled, since in 1 of the first 2 pairs of displaced supercells the electrons settled with other magnetic moments than the crystal's at rest.", "The remaining notes are on the crystal's structure and ground state.", "The crystal's relaxation began in space group P-31c with 18 atoms in the primitive cell, and didn't keep that symmetry.", "Against the structure on which the magnetic orders were first compared, the lowest one's relaxation strains the crystal by up to 3.4% and shifts atoms by up to 0.14 Å.", "The ground state's band edges weren't searched for again with spin–orbit coupling, so its gap with that may be too wide.", "Without a U, the gap in r²SCAN of a compound with moments on an open d shell can be several times too narrow."]}, "run_times": {"this_calculation": ["Drawing of randomly displaced supercells: 13 s on 4 vCPUs (Intel Xeon).", "r²SCAN single point, 4 runs (spin-polarised): from 88 s (108 atoms, 18 k-points) to 4.1 min (180 atoms, 9 k-points) on 16 vCPUs (Intel Xeon), summing to 10 min.", "Together these used 2.8 vCPU-hours."]}}